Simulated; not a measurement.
{"series": "Ag in place of Si at the grain boundaries of NiSi (MnP type)", "what_changes": "the boundary", "about": "These values are gathered from the members' own records, and the series may have further members that aren't given here. A pair of members is compared in the methods that have both. The methods disagree on it if two put it in opposite orders, each by more than any stated margin, and it's otherwise too close to tell if one is within that margin. Signs are counted likewise. A percentage is null where the mean size is within the margin. Agreement between methods doesn't show that they're right.", "quantities": [{"quantity": "segregation energy, in eV: the guest's lowest form at the boundary less its lowest in the bulk, so negative where it's bound", "methods_and_checks": ["r²SCAN relaxations, from a learned potential's search, with the other methods as single points on those structures, scaled to their own lattices. They're at 0 K, with one guest in a small periodic cell. A guest is kept to its named sort of site, in the bulk too, though it may prefer another. In our tests on 6 cases in conducting compounds, twice the area moved the lowest segregation energy by 0.03 eV on average (3% of the mean size, and at most 0.05 eV), and the change in the work of separation by 0.02 eV on average (2% of the mean size, and at most 0.03 eV). Harder searches on other potentials found a form over 0.05 eV lower, in the bulk or at the boundary, in 1 of 20 random cases, and on the faces in 1 of 20. The wider cells were of NiAl, RuAl and TiN, the searches were in those, ZrN and TaN, and neither had a silicide or an antisite. Too few measurements could be compared to pass or fail our segregation energies in conducting compounds. Against the only one, a loosely measured free energy in NiAl, r²SCAN bound the guest too strongly, by 438% of the measured size."], "members": [{"member": "(011) twin boundary", "r²SCAN": 0.07, "PBEsol": 0.09, "RPBE": 0.07}, {"member": "(110) twin boundary", "r²SCAN": -0.52, "PBEsol": -0.52, "RPBE": -0.49}], "agreement": {"margin": 0.05, "all methods": {"on_each_member's_sign": {"agree": 2, "disagree": 0}, "on_each_pair's_order": {"agree": 1, "disagree": 0}}, "PBEsol against r²SCAN": {"on_each_member's_sign": {"agree": 2, "disagree": 0}, "on_each_pair's_order": {"agree": 1, "disagree": 0}, "mean_difference": 0.01, "mean_absolute_difference_as_percent_of_the_mean_size": 3.4, "mean_absolute_difference_in_changes_between_members_as_percent_of_their_mean_size": 3.4}, "RPBE against r²SCAN": {"on_each_member's_sign": {"agree": 2, "disagree": 0}, "on_each_pair's_order": {"agree": 1, "disagree": 0}, "mean_difference": 0.015, "mean_absolute_difference_as_percent_of_the_mean_size": 5.1, "mean_absolute_difference_in_changes_between_members_as_percent_of_their_mean_size": 5.1}}}, {"quantity": "change in the ideal work of separation, in eV for each guest, when the boundary is parted into two free faces, with the guest in its lowest form on or just under either face", "methods_and_checks": ["r²SCAN relaxations, from a learned potential's search, with the other methods as single points on those structures, scaled to their own lattices. They're at 0 K, with one guest in a small periodic cell. A guest is kept to its named sort of site, in the bulk too, though it may prefer another. In our tests on 6 cases in conducting compounds, twice the area moved the lowest segregation energy by 0.03 eV on average (3% of the mean size, and at most 0.05 eV), and the change in the work of separation by 0.02 eV on average (2% of the mean size, and at most 0.03 eV). Harder searches on other potentials found a form over 0.05 eV lower, in the bulk or at the boundary, in 1 of 20 random cases, and on the faces in 1 of 20. The wider cells were of NiAl, RuAl and TiN, the searches were in those, ZrN and TaN, and neither had a silicide or an antisite. Too few measurements could be compared to pass or fail our changes to cohesion in conducting compounds. r²SCAN had the right sign for 0 of 2 guests that mechanical tests find to strengthen NiAl's boundaries, or for 2 of 2 with the guest left where the cut finds it. No other compound was checked."], "members": [{"member": "(011) twin boundary", "r²SCAN": -1.12, "PBEsol": -1.02, "RPBE": -1.19}, {"member": "(110) twin boundary", "note": "A form that counts on the faces moves three or more of the host's atoms by over 0.6 Å in this narrow cell, so its energy may depend on the coverage. So its faces are metastable, and the value of a guest that disturbs them is unsure by up to about 0.3 eV.", "r²SCAN": -0.85, "PBEsol": -0.93, "RPBE": -0.87}], "agreement": {"margin": 0.05, "all methods": {"on_each_member's_sign": {"agree": 2, "disagree": 0}, "on_each_pair's_order": {"agree": 1, "disagree": 0}}, "PBEsol against r²SCAN": {"on_each_member's_sign": {"agree": 2, "disagree": 0}, "on_each_pair's_order": {"agree": 1, "disagree": 0}, "mean_difference": 0.01, "mean_absolute_difference_as_percent_of_the_mean_size": 9.1, "mean_absolute_difference_in_changes_between_members_as_percent_of_their_mean_size": 66.7}, "RPBE against r²SCAN": {"on_each_member's_sign": {"agree": 2, "disagree": 0}, "on_each_pair's_order": {"agree": 1, "disagree": 0}, "mean_difference": -0.045, "mean_absolute_difference_as_percent_of_the_mean_size": 4.6, "mean_absolute_difference_in_changes_between_members_as_percent_of_their_mean_size": 18.5}}}]}